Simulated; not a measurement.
{"formula": "EuYSi4N7", "space_group": "P6_3mc", "property": "electric field gradients and quadrupole couplings", "method": {"name": "r²SCAN", "program": "dft", "known_error": "In our tests on 74 crystals, none a known magnet or with a U, 83 quadrupole couplings lay typically 10% from the measured ones, but small ones can be far off, and in four salts with nearly degenerate d orbitals Fe's Mössbauer splittings were mostly 1.6 to 3 times too large."}, "notes": ["The gradients are for atoms at rest. Vzz is the tensor's principal value of largest size. A coupling is the size of eQVzz/h, for the isotope's tabulated quadrupole moment Q (Stone, IAEA, INDC(NDS)-0833, 2021). A site's number counts its element's sites in the structure's order.", "Spin–orbit coupling is left out, which can move the gradients at and beside Eu. In our tests it moved some heavy elements' by next to nothing, and Bi's in Bi₂Se₃ by over half.", "We haven't compared a gradient at Eu with measurement, so the known error doesn't cover it.", "The gradients are those of the magnetic state, whose order, uneven filling of the orbitals or slight distortion can give a site a gradient or an asymmetry that the structure's symmetry forbids. Where it makes a site's atoms differ, the largest is given. An NQR line leaves out the hyperfine field of that order, which would split it.", "The remaining notes are on the crystal's structure and ground state.", "r²SCAN can make the volume of a compound of divalent Eu 5% too small.", "r²SCAN puts europium's filled 4f states too high, so the real gap may be much wider than r²SCAN's.", "r²SCAN can choose the wrong magnetic order, or give one to a crystal that really has none."], "caution": "The crystal's structure or ground state is in some doubt; see the notes after the results.", "structure": {"cell": {"a": 6.009, "c": 9.809}, "sites": [["Eu", "2b", "1/3", "2/3", 0], ["Y", "2b", "1/3", "2/3", 0.3672], ["Si", "2a", 0, 0, 0.4431], ["Si", "6c", 0.1736, 0.8264, 0.6764], ["N", "2a", 0, 0, 0.2526], ["N", "6c", 0.1527, 0.8473, 0.5037], ["N", "6c", 0.4886, 0.5114, 0.7276]], "relaxed_in": "r²SCAN", "starting_structure": "a calculated one from the Materials Project"}, "values": {"sites": {"Eu": {"Vzz_1e21_V_per_m2": 0.47, "asymmetry": 0.0, "isotope": "151Eu", "quadrupole_coupling_size_MHz": 10.3, "highest_NQR_line_MHz": 3.09}, "Y": {"Vzz_1e21_V_per_m2": -1.57, "asymmetry": 0.0}, "Si1": {"Vzz_1e21_V_per_m2": 3.92, "asymmetry": 0.0}, "Si2": {"Vzz_1e21_V_per_m2": 5.55, "asymmetry": 0.25}, "N1": {"Vzz_1e21_V_per_m2": -0.59, "asymmetry": 0.0, "Vzz_axis": "along c (towards a neighbouring Si)", "isotope": "14N", "quadrupole_coupling_size_MHz": 0.291, "highest_NQR_line_MHz": 0.218}, "N2": {"Vzz_1e21_V_per_m2": 2.57, "asymmetry": 0.3, "Vzz_axis": "at 48° to its shortest bond (to Si)", "isotope": "14N", "quadrupole_coupling_size_MHz": 1.27, "highest_NQR_line_MHz": 1.05}, "N3": {"Vzz_1e21_V_per_m2": 3.16, "asymmetry": 0.28, "Vzz_axis": "at right angles to c", "isotope": "14N", "quadrupole_coupling_size_MHz": 1.56, "highest_NQR_line_MHz": 1.28}}}, "ground_state": {"method": "r²SCAN", "program": "dft", "energy_above_hull_meV_per_atom": 6, "magnetic_order": "ferromagnetic", "kind_of_order_is_decided_in_this_method": false}, "notes_on_the_results": {"notes": ["By Löwdin's projections, N1's p orbital along the axis of Vzz holds 1.47 electrons, and the two across it 1.47 each on average; N2's p orbital along the axis of Vzz holds 1.42 electrons, and the two across it 1.56 each on average; N3's p orbital along the axis of Vzz holds 1.41 electrons, and the two across it 1.56 each on average. These counts move charge from anions to cations, so they compare only between sites with like neighbours, and to about 0.03 electron. In our tests an imbalance of under 0.2 electron followed the gradient poorly.", "The remaining notes are on the crystal's structure and ground state.", "The magnetic order is undecided, since the lowest states are too close to rank with confidence.", "The gap depends on the order: in r²SCAN and on the same k-points, another state, with opposed spins and no net moment, has a gap that is 0.07 eV wider."]}, "run_times": {"this_property": ["r²SCAN single point with electric field gradients (26 atoms, 144 k-points, spin-polarised): 32 s on 16 vCPUs (AMD EPYC).", "r²SCAN single point (26 atoms, 144 k-points, spin-polarised): 36 s on 16 vCPUs (AMD EPYC).", "Together these used 18 vCPU-minutes."]}}